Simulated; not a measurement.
{"series": "GaN with 4 X on cation sites and 4 Zr on cation sites, in a cell of 48 formula units, as a film at -2% strain", "what_changes": "the element X", "about": "These values are gathered from the members' own records, and the series may have further members that aren't given here. A pair of members is compared in the methods that have both. The methods disagree on it if two put it in opposite orders, each by more than any stated margin, and it's otherwise too close to tell if one is within that margin. Signs are counted likewise. A percentage is null where the mean size is within the margin. Agreement between methods doesn't show that they're right.", "quantities": [{"quantity": "the wurtzite phase's gap, in eV", "methods_and_checks": ["DFT, from structures that the learned potential PET-MAD proposed. Each semilocal functional has its own relaxations, and any other method is a single point on those of r²SCAN+rVV10. A film is a bulk cell, strained from its own composition's stress-free wurtzite phase. The gap counts a defect's level. The nearest checks against measurements follow. The HSE06 gap, against AlScN, AlBN, AlYN and ZnMgO films: 12% off on 13 values (mark 10%); the changes are 39% off; 7 of 8 go the right way. This missed our marks."], "members": [{"member": "Mg", "r²SCAN+rVV10": 2.32, "r²SCAN": 2.33, "PBEsol": 1.85, "LDA": 2.03, "HSE06": 3.17}, {"member": "Ca", "r²SCAN+rVV10": 2.16, "r²SCAN": 2.16, "PBEsol": 1.71, "LDA": 1.9, "HSE06": 3.04}, {"member": "Zn", "r²SCAN+rVV10": 2.06, "r²SCAN": 2.07, "PBEsol": 1.61, "LDA": 1.8, "HSE06": 2.95}], "agreement": {"margin": 0.03, "all methods": {"on_each_member's_sign": {"agree": 3, "disagree": 0}, "on_each_pair's_order": {"agree": 3, "disagree": 0}}, "r²SCAN against r²SCAN+rVV10": {"on_each_member's_sign": {"agree": 3, "disagree": 0}, "on_each_pair's_order": {"agree": 3, "disagree": 0}, "mean_difference": 0.00667, "mean_absolute_difference_as_percent_of_the_mean_size": 0.3, "mean_absolute_difference_in_changes_between_members_as_percent_of_their_mean_size": 3.8}, "PBEsol against r²SCAN+rVV10": {"on_each_member's_sign": {"agree": 3, "disagree": 0}, "on_each_pair's_order": {"agree": 3, "disagree": 0}, "mean_difference": -0.457, "mean_absolute_difference_as_percent_of_the_mean_size": 20.9, "mean_absolute_difference_in_changes_between_members_as_percent_of_their_mean_size": 7.7}, "LDA against r²SCAN+rVV10": {"on_each_member's_sign": {"agree": 3, "disagree": 0}, "on_each_pair's_order": {"agree": 3, "disagree": 0}, "mean_difference": -0.27, "mean_absolute_difference_as_percent_of_the_mean_size": 12.4, "mean_absolute_difference_in_changes_between_members_as_percent_of_their_mean_size": 11.5}, "HSE06 against r²SCAN+rVV10": {"on_each_member's_sign": {"agree": 3, "disagree": 0}, "on_each_pair's_order": {"agree": 3, "disagree": 0}, "mean_difference": 0.873, "mean_absolute_difference_as_percent_of_the_mean_size": 40.1, "mean_absolute_difference_in_changes_between_members_as_percent_of_their_mean_size": 15.4}}}, {"quantity": "the barrier to uniform reversal by the layered hexagonal structure, in meV per formula unit", "methods_and_checks": ["DFT, from structures that the learned potential PET-MAD proposed. Each semilocal functional has its own relaxations, and any other method is a single point on those of r²SCAN+rVV10. A film is a bulk cell, strained from its own composition's stress-free wurtzite phase. A barrier is its top over the starting state, so it leaves out the larger climb from any lower structure on the way. Barriers have no measured values. The nearest checks against measurements follow, for r²SCAN+rVV10. The steepest slope of a uniform reversal's energy against its polarisation, in stress-free cells, against alloy films' coercive fields: 4.0 times as large on 9 values (mark 50%). This missed our marks. In clamped AlScN it's 6 times. Films switch by nuclei and moving walls. That slope's relative changes, against those of coercive fields: the changes are 39% off; 12 of 14 go the right way. This met our marks."], "members": [{"member": "Mg", "r²SCAN+rVV10": 543.4, "r²SCAN": 530.5, "PBEsol": 516.4, "LDA": 543.6, "HSE06": 537.8}, {"member": "Ca", "r²SCAN+rVV10": 532.1, "r²SCAN": 514.8, "PBEsol": 502.0, "LDA": 528.3, "HSE06": 524.3}, {"member": "Zn", "r²SCAN+rVV10": 551.2, "r²SCAN": 536.5, "PBEsol": 522.4, "LDA": 552.1, "HSE06": 545.7}], "agreement": {"margin": 2.0, "all methods": {"on_each_member's_sign": {"agree": 3, "disagree": 0}, "on_each_pair's_order": {"agree": 3, "disagree": 0}}, "r²SCAN against r²SCAN+rVV10": {"on_each_member's_sign": {"agree": 3, "disagree": 0}, "on_each_pair's_order": {"agree": 3, "disagree": 0}, "mean_difference": -15.0, "mean_absolute_difference_as_percent_of_the_mean_size": 2.8, "mean_absolute_difference_in_changes_between_members_as_percent_of_their_mean_size": 23.0}, "PBEsol against r²SCAN+rVV10": {"on_each_member's_sign": {"agree": 3, "disagree": 0}, "on_each_pair's_order": {"agree": 3, "disagree": 0}, "mean_difference": -28.6, "mean_absolute_difference_as_percent_of_the_mean_size": 5.3, "mean_absolute_difference_in_changes_between_members_as_percent_of_their_mean_size": 16.2}, "LDA against r²SCAN+rVV10": {"on_each_member's_sign": {"agree": 3, "disagree": 0}, "on_each_pair's_order": {"agree": 3, "disagree": 0}, "mean_difference": -0.9, "mean_absolute_difference_as_percent_of_the_mean_size": 0.3, "mean_absolute_difference_in_changes_between_members_as_percent_of_their_mean_size": 24.6}, "HSE06 against r²SCAN+rVV10": {"on_each_member's_sign": {"agree": 3, "disagree": 0}, "on_each_pair's_order": {"agree": 3, "disagree": 0}, "mean_difference": -6.3, "mean_absolute_difference_as_percent_of_the_mean_size": 1.2, "mean_absolute_difference_in_changes_between_members_as_percent_of_their_mean_size": 12.0}}}, {"quantity": "the barrier on the lowest free path found, in meV per formula unit", "methods_and_checks": ["DFT, from structures that the learned potential PET-MAD proposed. Each semilocal functional has its own relaxations, and any other method is a single point on those of r²SCAN+rVV10. A film is a bulk cell, strained from its own composition's stress-free wurtzite phase. A barrier is its top over the starting state, so it leaves out the larger climb from any lower structure on the way. On a free path the rows of atoms needn't reverse in step, so its barrier depends on the cell's size. The main method is r²SCAN+rVV10. The other methods have only the saddle that is highest in the main one. Barriers have no measured values. The nearest checks against measurements follow, for r²SCAN+rVV10. The steepest slope of a uniform reversal's energy against its polarisation, in stress-free cells, against alloy films' coercive fields: 4.0 times as large on 9 values (mark 50%). This missed our marks. In clamped AlScN it's 6 times. Films switch by nuclei and moving walls. That slope's relative changes, against those of coercive fields: the changes are 39% off; 12 of 14 go the right way. This met our marks."], "members": [{"member": "Mg", "r²SCAN+rVV10": 111.8, "r²SCAN": 104.9, "PBEsol": 104.9, "LDA": 112.2, "HSE06": 101.8}, {"member": "Ca", "r²SCAN+rVV10": 102.8, "r²SCAN": 97.3, "PBEsol": 96.0, "LDA": 102.2, "HSE06": 95.0}, {"member": "Zn", "r²SCAN+rVV10": 114.9, "r²SCAN": 107.4, "PBEsol": 107.7, "LDA": 115.9, "HSE06": 103.8}], "agreement": {"margin": 2.0, "all methods": {"on_each_member's_sign": {"agree": 3, "disagree": 0}, "on_each_pair's_order": {"agree": 2, "disagree": 0, "too_close_to_tell": 1}}, "r²SCAN against r²SCAN+rVV10": {"on_each_member's_sign": {"agree": 3, "disagree": 0}, "on_each_pair's_order": {"agree": 3, "disagree": 0}, "mean_difference": -6.63, "mean_absolute_difference_as_percent_of_the_mean_size": 6.0, "mean_absolute_difference_in_changes_between_members_as_percent_of_their_mean_size": 16.5}, "PBEsol against r²SCAN+rVV10": {"on_each_member's_sign": {"agree": 3, "disagree": 0}, "on_each_pair's_order": {"agree": 3, "disagree": 0}, "mean_difference": -6.97, "mean_absolute_difference_as_percent_of_the_mean_size": 6.3, "mean_absolute_difference_in_changes_between_members_as_percent_of_their_mean_size": 3.3}, "LDA against r²SCAN+rVV10": {"on_each_member's_sign": {"agree": 3, "disagree": 0}, "on_each_pair's_order": {"agree": 3, "disagree": 0}, "mean_difference": 0.267, "mean_absolute_difference_as_percent_of_the_mean_size": 0.6, "mean_absolute_difference_in_changes_between_members_as_percent_of_their_mean_size": 13.2}, "HSE06 against r²SCAN+rVV10": {"on_each_member's_sign": {"agree": 3, "disagree": 0}, "on_each_pair's_order": {"agree": 2, "disagree": 0, "too_close_to_tell": 1}, "mean_difference": -9.63, "mean_absolute_difference_as_percent_of_the_mean_size": 8.8, "mean_absolute_difference_in_changes_between_members_as_percent_of_their_mean_size": 27.3}}}, {"quantity": "the polarisation that reverses by the layered hexagonal structure, in μC/cm²", "methods_and_checks": ["DFT, from structures that the learned potential PET-MAD proposed. Each semilocal functional has its own relaxations, and any other method is a single point on those of r²SCAN+rVV10. A film is a bulk cell, strained from its own composition's stress-free wurtzite phase. The nearest checks against measurements follow, for r²SCAN+rVV10. The polarisation, against the remanent one of AlScN, AlBN, AlYN, AlGdN, GaScN and ZnMgO films: 7% off on 15 values (mark 10%); the changes are 37% off; 6 of 6 go the right way. This met our marks."], "members": [{"member": "Mg", "r²SCAN+rVV10": 135.3, "r²SCAN": 134.5, "PBEsol": 135.0, "LDA": 137.8}, {"member": "Ca", "r²SCAN+rVV10": 132.2, "r²SCAN": 131.4, "PBEsol": 131.9, "LDA": 134.7}, {"member": "Zn", "r²SCAN+rVV10": 136.2, "r²SCAN": 135.4, "PBEsol": 136.0, "LDA": 138.9}], "agreement": {"margin": 0.3, "all methods": {"on_each_member's_sign": {"agree": 3, "disagree": 0}, "on_each_pair's_order": {"agree": 3, "disagree": 0}}, "r²SCAN against r²SCAN+rVV10": {"on_each_member's_sign": {"agree": 3, "disagree": 0}, "on_each_pair's_order": {"agree": 3, "disagree": 0}, "mean_difference": -0.8, "mean_absolute_difference_as_percent_of_the_mean_size": 0.6, "mean_absolute_difference_in_changes_between_members_as_percent_of_their_mean_size": 0.0}, "PBEsol against r²SCAN+rVV10": {"on_each_member's_sign": {"agree": 3, "disagree": 0}, "on_each_pair's_order": {"agree": 3, "disagree": 0}, "mean_difference": -0.267, "mean_absolute_difference_as_percent_of_the_mean_size": 0.2, "mean_absolute_difference_in_changes_between_members_as_percent_of_their_mean_size": 2.5}, "LDA against r²SCAN+rVV10": {"on_each_member's_sign": {"agree": 3, "disagree": 0}, "on_each_pair's_order": {"agree": 3, "disagree": 0}, "mean_difference": 2.57, "mean_absolute_difference_as_percent_of_the_mean_size": 1.9, "mean_absolute_difference_in_changes_between_members_as_percent_of_their_mean_size": 5.0}}}]}